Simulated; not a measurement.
{"formula": "HoNiGe3", "space_group": "Cmmm", "property": "Bader charges", "method": {"name": "r²SCAN, with Bader's analysis of the density", "program": "our DFT code", "known_error": "In our tests on ten compounds of lanthanides with 4f in the core, our DFT code's charge on the lanthanide was 0.03 to 0.08 e higher than VASP's, and no other element's differed by more."}, "notes": ["Sites are numbered by element in the order of the structure's list, and are given only where an element's atoms differ by 0.05 e or more.", "A Bader charge is not an oxidation state: in a salt it's usually smaller, and in an alloy it also counts how the atoms share the space.", "Our own script averages the atoms' charges, and gives any maximum of the density on a bond between two like atoms of a non-metal or metalloid to those atoms.", "Electrons between the atoms, as in an electride, count as an atom's unless the density has a maximum there.", "The remaining notes are on the crystal's structure and ground state.", "Ho is calculated as trivalent, with its 4f electrons held in the core, so their moment and levels are left out. Its PAW file is pslibrary's, regenerated with an added f projector that was set by agreement with VASP."], "values": {"mean_charges_e": {"Ho": 1.6, "Ni": -0.55, "Ge": -0.35}, "charges_of_unlike_sites_e": {"Ge1": -0.1, "Ge2": -0.1, "Ge3": -0.84}, "mean_basin_volumes_Å3": {"Ho": 16.3, "Ni": 13.9, "Ge": 19.3}}, "structure": {"cell": {"a": 4.059, "b": 21.426, "c": 4.055}, "sites": [["Ho", "4i", 0, 0.1684, 0], ["Ni", "4j", 0, 0.3894, 0.5], ["Ge", "4i", 0, 0.4427, 0], ["Ge", "4j", 0, 0.0575, 0.5], ["Ge", "4j", 0, 0.2834, 0.5]], "relaxed_in": "r²SCAN", "starting_structure": "a calculated one from the Materials Project"}, "ground_state": {"method": "r²SCAN", "program": "our DFT code", "energy_above_hull_meV_per_atom": 0, "magnetic_order_without_4f_moments": "none"}, "run_times": {"this_property": ["Our DFT code, r²SCAN single point with Bader charges (10 atoms, 560 k-points): 53 s on 4 vCPUs (AMD EPYC)."]}}